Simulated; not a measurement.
{"formula": "CaTi(SO4)3", "space_group": "R3c", "property": "Seebeck coefficient against doping and temperature", "of": {"carriers": "electrons"}, "method": {"name": "Boltzmann equation at a constant relaxation time, on r²SCAN's bands with spin–orbit coupling", "program": "The DFT code and BoltzTraP2 26.3.1", "known_error": "In our only tests with gaps over 1 eV in r²SCAN, on three oxides and TiCoSb, whose gaps reach 2.2 eV, it fell short of all 14 measured coefficients, typically by a third."}, "notes": ["BoltzTraP2 interpolated the bands from 16 k-points that symmetry leaves distinct, and misses further points near the edges by about 2 meV.", "Each mass is that of one parabolic band with as many electrons and the same conductivity or Seebeck coefficient.", "The values without an axis are for grains of all orientations side by side.", "While one sign of carrier conducts, the coefficient depends on how the relaxation time changes with energy, and not on its length. The second set of values has scattering in proportion to the density of states, which in doped crystals missed measurements by more, nearly always falling short, and sometimes had the wrong sign.", "Doping only moves the Fermi level in the static crystal's bands, which is crude at 10²¹ per cm³. Phonon drag and polarons are left out, and whether the crystal can be so doped or so heated isn't calculated.", "The remaining notes are on the crystal's structure and ground state.", "The gap in r²SCAN is typically 20 to 30% too narrow, by our tests."], "caution": "Some of these results are doubtful; see the notes after them.", "values": {"net_doping_per_cm3": [1e+18, 1e+19, 1e+20, 1e+21], "seebeck_coefficient_microvolt_per_K": {"300 K": [-747, -549, -350, -146], "600 K": [-791, -592, -394, -193], "900 K": [-819, -621, -422, -222]}, "seebeck_coefficient_with_scattering_by_density_of_states_microvolt_per_K": {"300 K": [-703, -505, -308, -119], "600 K": [-772, -574, -376, -177], "900 K": [-810, -612, -414, -215]}, "seebeck_coefficient_by_axis_microvolt_per_K": {"a": {"300 K": [-746, -548, -349, -146], "600 K": [-789, -591, -392, -191], "900 K": [-818, -620, -421, -221]}, "c": {"300 K": [-748, -550, -351, -148], "600 K": [-793, -594, -396, -195], "900 K": [-821, -622, -424, -224]}}, "conductivity_over_relaxation_time_1e18_per_ohm_m_s": {"300 K": [0.0032, 0.032, 0.31, 2.7], "600 K": [0.0016, 0.016, 0.16, 1.4], "900 K": [0.001, 0.01, 0.1, 0.92]}, "conductivity_over_relaxation_time_by_axis_1e18_per_ohm_m_s": {"a": {"300 K": [0.003, 0.03, 0.3, 2.6], "600 K": [0.0015, 0.015, 0.15, 1.3], "900 K": [0.00094, 0.0094, 0.093, 0.85]}, "c": {"300 K": [0.0035, 0.035, 0.35, 3.0], "600 K": [0.0018, 0.018, 0.18, 1.6], "900 K": [0.0012, 0.012, 0.11, 1.0]}}, "fermi_level_above_the_conduction_band_bottom_eV": {"300 K": [-0.17, -0.11, -0.05, 0.02], "600 K": [-0.4, -0.28, -0.16, -0.04], "900 K": [-0.65, -0.47, -0.29, -0.11]}, "conductivity_mass_in_electron_masses": {"300 K": [8.9, 8.9, 9.0, 10], "600 K": [18, 18, 18, 20], "900 K": [28, 28, 28, 31]}, "seebeck_mass_in_electron_masses": {"300 K": [7.1, 7.1, 7.0, 5.9], "600 K": [5.0, 5.0, 4.9, 4.5], "900 K": [4.1, 4.1, 4.1, 3.9]}, "highest_power_factor_over_relaxation_time_1e10_W_per_m_K2_s": {"300 K": 6.5, "600 K": 5.2, "900 K": 4.5}, "doping_at_that_power_factor_per_cm3": {"300 K": 6e+20, "600 K": 9e+20, "900 K": 1e+21}, "seebeck_coefficient_at_that_power_factor_microvolt_per_K": {"300 K": -195, "600 K": -203, "900 K": -222}, "gap_of_these_bands_eV": 2.81}, "structure": {"cell": {"a": 8.645, "c": 23.01}, "sites": [["Ca", "6a", 0, 0, -0.0001], ["Ti", "6a", 0, 0, 0.2135], ["S", "18b", 0.0842, 0.3671, 0.282], ["O", "18b", 0.0292, 0.207, 0.5674], ["O", "18b", 0.0299, 0.2696, 0.9712], ["O", "18b", 0.1026, 0.21, 0.2629], ["O", "18b", 0.2201, 0.4518, 0.3302]], "relaxed_in": "r²SCAN", "starting_structure": "a calculated one from the Materials Project"}, "ground_state": {"method": "r²SCAN", "program": "dft", "energy_above_hull_meV_per_atom": 0, "magnetic_order": "none"}, "notes_on_the_results": {"notes": ["The electrons are so heavy that they may hop rather than move in bands, which the calculation assumes.", "The bands have a gap of 2.81 eV, against a gap of 2.82 eV without spin–orbit coupling.", "Within 0.3 eV of their bottom, the conduction bands have minima at Γ (one valley), at Γ (one valley, 0.02 eV higher), at Γ (one valley, 0.13 eV higher), at a point near k = (0, 0.22, 1.48) (one valley, in one spin–orbit branch, 0.13 eV higher) and further off at other points. Here k is in the reciprocal axes of the conventional cell. Valleys with a barrier of under 15 meV between them count as one. Where the coupling parts the spins, a valley that is named for a point may lie beside it.", "The highest power factor is sought among the dopings of 10¹⁷ to 10²¹ per cm³ that give the coefficient the carriers' own sign, and leave the Fermi level within 0.5 eV of the gap. At 900 K it is still rising at one of those limits."]}, "run_times": {"this_property": ["r²SCAN+SOC single point with band energies, 2 runs (34 atoms, 25 k-points): 72 s (bands at 28 k-points) and 81 s (bands at 16 k-points) on 16 vCPUs (Intel Xeon).", "BoltzTraP2, band interpolation and Boltzmann transport (34 atoms, 48 bands, 16 irreducible k-points): 7 s on 4 vCPUs (Intel Xeon).", "BoltzTraP2, band interpolation and search for valleys (34 atoms, 48 bands, 16 irreducible k-points): 3 s on 4 vCPUs (Intel Xeon).", "Together these used 41 vCPU-minutes."]}}